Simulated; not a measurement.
{"formula": "MnFe2AuN", "space_group": "P4/mmm", "property": "surface energy and work function", "of": {"face": "(1 0 1)", "terminations": ["half a plane of MnFe, with FeAuN at 1.40 Å beneath it as cut", "half a plane of MnFe, with FeAuN at 1.40 Å beneath it as cut"]}, "method": {"name": "r²SCAN on a slab", "program": "dft", "known_error": "In our r²SCAN tests on four faces of Fe and Ni, work functions were 0.25 to 1.0 eV too low, and Fe's mean surface energy matched measurement; other magnets' are untested."}, "notes": ["The slab was started in the crystal's magnetic order, and no other was tried at the face.", "The surface stress is rough: in our test on one face of a metal, it went from 0.8 to 1.9 N/m with the mesh and the thickness.", "The moments are sizes, for each element's outermost atoms, however deep those lie. Each is within a sphere whose radius is about 0.4 of its atom's shortest bond, so a change in that bond at the face changes the value by that alone.", "The cut leaves half of one plane on each side, and a face that ends in a whole plane can have very different values.", "The cut breaks 23.2 Mn–Fe (2.80 Å), 18.5 Fe–Au (2.80 Å), 9.3 Fe–Fe (2.72 Å), 9.3 Mn–Au (2.72 Å), 4.6 Fe–N (1.93 Å) and 4.6 Mn–N (2.04 Å) bonds per nm², for the two new faces together.", "The slab's two sides end in the same planes, but their atoms may lie differently, so its energy and stress are their means, and any pair of numbers has one for each.", "The slab is bare and stoichiometric. A learned potential (PET-OMat) chose its cut and starting positions, from which r²SCAN relaxed it, with its middle held. A reconstruction may have been missed, and no other thickness was tried.", "The values leave out spin–orbit coupling.", "The remaining notes are on the crystal's structure and ground state.", "r²SCAN can give a metal moments that are too large, or that the real one lacks, and can choose the wrong order."], "structure": {"cell": {"a": 3.85, "c": 4.076}, "sites": [["Mn", "1a", 0, 0, 0], ["Fe", "2e", 0, 0.5, 0.5], ["Au", "1c", 0.5, 0.5, 0], ["N", "1b", 0, 0, 0.5]], "relaxed_in": "r²SCAN", "starting_structure": "a calculated one from the Open Quantum Materials Database", "slab": {"atoms": 40, "thickness_A": 11.2, "surface_cell": {"a": 3.85, "b": 11.21, "gamma": 90.0}}}, "values": {"mean_surface_energy_J_per_m2": 1.94, "work_function_eV": [3.78, 3.94], "mean_tensile_surface_stress_averaged_over_directions_N_per_m": 0.5, "outer_atoms_move_out_from_slab_middle_A": [{"Mn": -0.1, "Fe": -0.24}, {"Mn": -0.1, "Fe": -0.27}], "moment_within_spheres_of_topmost_atoms_μB": [{"Mn": 3.59, "Fe": 2.78}, {"Mn": 3.84, "Fe": 2.88}], "their_moment_within_spheres_in_the_crystal_μB": [{"Mn": 3.26, "Fe": 2.57}, {"Mn": 3.26, "Fe": 2.57}]}, "ground_state": {"method": "r²SCAN", "program": "dft", "energy_above_hull_meV_per_atom": 34, "magnetic_order": "ferromagnetic"}, "notes_on_the_results": {"notes": ["Another cut of this face gives 1.93 J/m², as the mean of its two sides.", "Another cut of this face gives 1.97 J/m²."]}, "run_times": {"this_property": ["The learned potential PET-OMat, first guess at the structure, which DFT may not use (5 atoms): 9 s on 4 vCPUs (AMD EPYC).", "The learned potential PET-OMat, screening and relaxations of candidate slabs, 3 runs (at most 96 atoms): from 20 s (1 face) to 1.7 min (12 faces) on 16 vCPUs, summing to 2.8 min.", "r²SCAN relaxation in a fixed cell, 5 runs (spin-polarised, cell with vacuum): from 29 s (15 atoms, 90 k-points, 5 steps) to 4.3 min (40 atoms, 35 k-points, 12 steps) on 16 vCPUs (AMD EPYC), summing to 10 min.", "r²SCAN single point, 10 runs (spin-polarised): from 14 s (5 atoms, 3,600 k-points) to 6.5 min (40 atoms, 75 k-points, cell with vacuum) on 16 vCPUs, summing to 14 min.", "Together these used 7.1 vCPU-hours.", "These runs were for 5 cuts of its faces together."]}}